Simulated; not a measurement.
{"formula": "Cs2K5O2Br3", "space_group": "I4/mmm", "property": "relaxed structure and formation energy", "method": {"name": "r²SCAN+rVV10", "program": "dft", "known_error": "On compounds with a large volume per atom in our tests, it missed measured formation enthalpies by 0.06 eV per atom and volumes by 1.7% on average. Its competing phases and elements may have used any of our builds. Put on one zero, their energies agreed within 0.13 meV per atom in nine of ten, but about one magnetic run in fifty ended in another state."}, "notes": ["A learned potential took the relaxation's first steps, and DFT finished it. No distortion of lower symmetry was looked for, except any that an order of spins or orbitals brings, so the crystal may be unstable against one.", "The hull is built from a list of measured and predicted phases of these elements, in the same method. Most of those were relaxed by a learned potential and then loosely by DFT, which in a few left the potential's cell as it was.", "A label such as K1 counts that element's sites, in the structure's order.", "The formation energy is relative to bcc Cs, bcc K, O₂ molecules and solid Br₂.", "Our list of phases has no other structure of this formula, so none was compared.", "The gap in r²SCAN+rVV10 is typically 20 to 30% too narrow, by our tests."], "values": {"formation_energy_eV_per_atom": -1.63, "energy_above_hull_meV_per_atom": 0, "cohesive_energy_eV_per_atom": 2.99, "band_gap_eV": 1.53, "gap_is_direct": true, "least_direct_gap_eV": 1.53, "density_g_per_cm3": 3.23, "volume_Å3_per_atom": 31.38, "magnetic_order": "none", "dimensions_of_bonding": 3, "is_polar": false, "nearest_neighbours_Å": {"K–O": 2.59, "Cs–O": 2.72, "K–Br": 3.44}, "neighbours": {"Cs": "1 O at 2.72 Å, 5 Br (4 at 3.72 and 1 at 3.82 Å) and 4 K at 3.81 Å [CsOBr₅ octahedron, uneven bonds, angles 82 to 98°]", "K1": "2 O at 2.59 Å (180° apart), 8 K at 3.63 Å and 4 Br at 3.68 Å [KO₂Br₄ octahedron, uneven bonds]", "K2": "2 O at 2.60 Å (177° apart), 4 Br (2 at 3.44 and 2 at 3.63 Å) and 6 K (2 at 3.63 and 4 at 3.68 Å) [KO₂Br₄ octahedron, angles 85 to 98°]", "O": "5 K (1 at 2.59 and 4 at 2.60 Å) and 1 Cs at 2.72 Å", "Br1": "12 K (8 at 3.63 and 4 at 3.68 Å)", "Br2": "4 K at 3.44 Å and 5 Cs (4 at 3.72 and 1 at 3.82 Å)"}, "lowest_mixture_of_other_formulas": [{"formula": "Cs2K2OBr2", "space_group": "I4/mmm", "share_of_atoms": 0.583, "formation_energy_eV_per_atom": -1.705, "structure_is_by_analogy": true}, {"formula": "K6OBr4", "space_group": "R-3c", "share_of_atoms": 0.229, "formation_energy_eV_per_atom": -1.779, "structure_is_by_analogy": true}, {"formula": "K2O", "space_group": "Fm-3m", "share_of_atoms": 0.188, "formation_energy_eV_per_atom": -1.214, "structure_is_from": "the Materials Project"}], "energy_above_that_mixture_meV_per_atom": 0}, "structure": {"cell": {"a": 5.203, "c": 27.815}, "sites": [["Cs", "4e", 0, 0, 0.191], ["K", "2a", 0, 0, 0], ["K", "8g", 0, 0.5, 0.0909], ["O", "4e", 0, 0, 0.0933], ["Br", "2b", 0, 0, 0.5], ["Br", "4e", 0, 0, 0.3284]], "relaxed_in": "r²SCAN+rVV10", "before_relaxation": {"source": "a calculated one from the Alexandria database", "space_group": "I4/mmm", "cell": {"a": 5.328, "c": 28.804}, "sites": [["Cs", "4e", 0, 0, 0.1889], ["K", "2a", 0, 0, 0], ["K", "8g", 0, 0.5, 0.0909], ["O", "4e", 0, 0, 0.0924], ["Br", "2b", 0, 0, 0.5], ["Br", "4e", 0, 0, 0.327]]}}, "notes_on_the_results": {"notes": ["The relaxed crystal is itself among the listed phases, one from Alexandria.", "No moments survive from a start with parallel spins.", "The band gap is direct, at Γ."]}, "run_times": {"relaxation_and_ground_state": ["The learned potential PET-MAD, first guess at the structure, which DFT may not use (12 atoms): 9 s on 4 vCPUs (Intel Xeon).", "r²SCAN+rVV10 single point, 2 runs (12 atoms): 15 s (25 k-points, spin-polarised) and 23 s (100 k-points) on 4 vCPUs (Intel Xeon).", "r²SCAN+rVV10 relaxation (12 atoms, 25 k-points, 6 steps): 15 s on 4 vCPUs (Intel Xeon Platinum 8488C).", "r²SCAN+rVV10 single point with band energies (12 atoms, 25 k-points, bands at 29 k-points): 5 s on 16 vCPUs (AMD EPYC).", "r²SCAN+rVV10 single point with band energies (12 atoms, 25 k-points, bands at 3 k-points): 7 s on 4 vCPUs (Intel Xeon 6975P-C).", "Together these used 5.9 vCPU-minutes."]}}